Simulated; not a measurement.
{"formula": "Na3WF8", "space_group": "C2/c", "property": "refractive index and optical absorption", "method": {"name": "r²SCAN+U by independent particles, moved to HSE06's gap, without excitons, local fields, phonons or spin–orbit coupling", "program": "dft", "known_error": "We have no test on magnets, and in our tests on 54 other crystals with direct gaps over 1.2 eV, it missed the refractive index measured below the gap by 3% on average."}, "notes": ["In a magnet one shift for all transitions is crude, and those within an ion's own shell, which colour many such crystals, are missing. If p, d or f levels of W form a band edge, spin–orbit coupling mixes them, which can brighten a weak or forbidden transition, though not one that parity forbids, and can shrink the spread between polarisations.", "Spin–orbit coupling, which is left out, may change the gap and this spectrum.", "The onsets share the error of HSE06's gap. In our one test on a magnet of a 4d or 5d metal HSE06's gap was about 2 eV wider than the measured one, and in 44 magnetic insulators of 3d metals it missed by 0.7 eV on average.", "Coordinates of k are in the reciprocal axes of the conventional cell.", "The remaining notes are on the crystal's structure and ground state.", "The gap in r²SCAN+U may be too narrow, but a U on Mo or W can also open a gap in a crystal that is really a metal.", "The magnetic orders were compared without spin–orbit coupling, which is strong on W, and can change which is lowest.", "r²SCAN+U can choose the wrong magnetic order, or give one to a crystal that really has none.", "A U can give moments to a compound with one d electron that really has none, as it does the metal SrVO₃, and VO₂, whose ions really pair."], "caution": "The crystal's structure or ground state is in some doubt; see the notes after the results.", "structure": {"cell": {"a": 11.446, "b": 5.3, "c": 11.13, "beta": 120.48}, "sites": [["Na", "4c", 0.25, 0.25, 0], ["Na", "8f", 0.1341, 0.243, 0.6004], ["W", "4e", 0, 0.3166, 0.25], ["F", "8f", 0.0591, 0.4696, 0.9202], ["F", "8f", 0.0641, 0.1323, 0.1397], ["F", "8f", 0.1568, 0.112, 0.3905], ["F", "8f", 0.1662, 0.4889, 0.7846]], "relaxed_in": "r²SCAN+U (U = 3 eV on W)", "starting_structure": "a guess, made by putting other elements into another crystal's structure, and relaxing or resizing it with learned potentials"}, "values": {"refractive_index_at_long_wavelengths": 1.52, "electronic_permittivity": 2.32, "refractive_index_at_589_nm": 1.54, "refractive_index_at_589_nm_by_polarisation": {"along b": 1.52, "at 57° from a": 1.54, "at 26° from c": 1.55}, "birefringence_at_long_wavelengths": 0.025, "birefringence_at_589_nm": 0.027, "abbe_number": 55, "onset_of_direct_absorption_at_1_per_μm_eV": 6.69, "onset_above_band_gap_eV": 3.29, "onset_of_direct_absorption_at_10_per_μm_eV": 7.74, "direct_absorption_at_589_nm_per_μm": 0, "efficiency_of_an_ideal_solar_cell_0.5_μm_thick_by_direct_absorption_percent": 0.0}, "ground_state": {"method": "r²SCAN+U", "program": "dft", "energy_above_hull_meV_per_atom": 0, "magnetic_order": "ferromagnetic", "kind_of_order_is_decided_in_this_method": false}, "notes_on_the_results": {"notes": ["Every transition is moved up by 0.11 eV, which makes the least direct gap 3.85 eV, as in HSE06. The band gap in HSE06 is 3.40 eV, and without a phonon or the flip of a spin nothing is absorbed between the two.", "The transition across r²SCAN+U's least direct gap, at a point near k = (0, 0.5, 0), is forbidden or nearly so: its Kane energy 2|p|²/m is under 0.01 eV. No transition at that point up to 3.0 eV higher has a mean Kane energy of 1 eV.", "Direct absorption that is under 1 per μm, but can still matter in a thick piece, begins at the least direct gap of 3.85 eV.", "Some polarisation reaches 1 per μm at 6.51 eV, and each has done so by 6.73 eV. But they don't all reach it at once until 6.92 eV.", "Up to 11 eV, the mean ε₂, smoothed by 0.1 eV, has peaks of 3.1 at 9.0 eV, 3.4 at 10.1 eV and 3.4 at 10.7 eV.", "The remaining notes are on the crystal's structure and ground state.", "The magnetic order is undecided, since the lowest states are too close to rank with confidence.", "The gap depends on the order: in r²SCAN+U and on the same k-points, another state, with opposed spins and no net moment, has a gap that is 0.09 eV wider."]}, "run_times": {"this_property": ["HSE06 single point with band energies, 2 runs (24 atoms, 24 k-points, bands at 4 k-points, spin-polarised): 99 s to 2.1 min each on 16 vCPUs (Intel Xeon).", "PBEsol+U single point, 2 runs (24 atoms, 12 k-points, spin-polarised): 7 to 9 s each on 4 vCPUs (Intel Xeon).", "PBEsol+U search for the lowest filling of the orbitals (24 atoms, 12 k-points, spin-polarised, light settings): 47 s on 4 vCPUs (Intel Xeon).", "r²SCAN+U single point with independent-particle optics (24 atoms, 144 k-points, 72-point k-mesh for the optics, 174 bands, k·p interpolation between the k-points, spin-polarised): 32 s on 16 vCPUs (AMD EPYC).", "r²SCAN+U single point with independent-particle optics (24 atoms, 144 k-points, 1 k-point for the optics, 50 empty bands, spin-polarised): 31 s on 16 vCPUs (AMD EPYC).", "Together these used 81 vCPU-minutes."]}}